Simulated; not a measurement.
{"formula": "CsRb2SbCl6", "space_group": "R3", "property": "relaxed structure and formation energy", "method": {"name": "r²SCAN+rVV10", "program": "dft"}, "notes": ["A learned potential took the relaxation's first steps, and DFT finished it. No distortion of lower symmetry was looked for, except any that an order of spins or orbitals brings, so the crystal may be unstable against one.", "The values with spin–orbit coupling rest on a further run, with no atom moved. All the others leave it out.", "The hull is built from a list of measured and predicted phases of these elements, in the same method. Most of those were relaxed by a learned potential and then loosely by DFT, which in a few left the potential's cell as it was.", "A label such as Rb1 counts that element's sites, in the structure's order.", "The formation energy is relative to bcc Cs, bcc Rb, rhombohedral Sb and Cl₂ molecules.", "The gap of a halide in r²SCAN+rVV10 is typically 25 to 35% too narrow, by our tests.", "With spin–orbit coupling a gap in r²SCAN+rVV10 is usually too narrow, so it needn't be nearer the real one than the gap without."], "structure": {"cell": {"a": 8.091, "c": 19.445}, "sites": [["Cs", "3a", 0, 0, 0], ["Rb", "3a", 0, 0, 0.2185], ["Rb", "3a", 0, 0, 0.7338], ["Sb", "3a", 0, 0, 0.5137], ["Cl", "9b", 0.0084, 0.7518, 0.5968], ["Cl", "9b", 0.0624, 0.3536, 0.1111]], "relaxed_in": "r²SCAN+rVV10", "before_relaxation": {"source": "a calculated one from the Alexandria database", "space_group": "R3", "cell": {"a": 8.118, "c": 20.868}, "sites": [["Cs", "3a", 0, 0, 0], ["Rb", "3a", 0, 0, 0.2092], ["Rb", "3a", 0, 0, 0.7222], ["Sb", "3a", 0, 0, 0.5113], ["Cl", "9b", 0.0127, 0.75, 0.5904], ["Cl", "9b", 0.0676, 0.3622, 0.1095]]}}, "values": {"formation_energy_eV_per_atom": -1.816, "energy_above_hull_meV_per_atom": 61, "cohesive_energy_eV_per_atom": 3.13, "band_gap_eV": 3.94, "gap_is_direct": false, "least_direct_gap_eV": 3.96, "density_g_per_cm3": 2.88, "volume_Å3_per_atom": 36.75, "magnetic_order": "none", "formation_energy_with_spin_orbit_eV_per_atom": -1.811, "band_gap_with_spin_orbit_eV": 3.66, "least_direct_gap_with_spin_orbit_eV": 3.66, "dimensions_of_bonding": 3, "is_polar": true, "nearest_neighbours_Å": {"Sb–Cl": 2.61, "Rb–Cl": 3.24, "Cs–Cl": 3.32}, "neighbours": {"Cs": "6 Cl (3 at 3.32 and 3 at 3.41 Å) [CsCl₆ octahedron, angles 83 to 104°]", "Rb1": "6 Cl (3 at 3.24 and 3 at 3.37 Å)", "Rb2": "6 Cl (3 at 3.24 and 3 at 3.36 Å)", "Sb": "6 Cl (3 at 2.61 and 3 at 2.74 Å) [SbCl₆ octahedron, angles 85 to 98°]", "Cl1": "1 Sb at 2.61 Å, 2 Rb at 3.24 and 3.36 Å and 1 Cs at 3.32 Å", "Cl2": "1 Sb at 2.74 Å, 2 Rb at 3.24 and 3.37 Å and 1 Cs at 3.41 Å"}, "lowest_mixture_of_other_formulas": [{"formula": "Cs3Sb2Cl9", "space_group": "P-3m1", "share_of_atoms": 0.467, "formation_energy_eV_per_atom": -1.716, "structure_is_from": "the Materials Project"}, {"formula": "Rb3SbCl6", "space_group": "C2/c", "share_of_atoms": 0.333, "formation_energy_eV_per_atom": -1.858, "structure_is_by_analogy": true}, {"formula": "RbCl", "space_group": "Pm-3m", "share_of_atoms": 0.2, "formation_energy_eV_per_atom": -2.282, "structure_is_from": "the Materials Project"}], "energy_above_that_mixture_meV_per_atom": 61}, "notes_on_the_results": {"notes": ["The RbCl in the mixture lies 5 meV per atom below its usual form, which is in space group Fm-3m (COD 9009736).", "Another structure of this formula, one from the Materials Project in space group Fm-3m, lies 86 meV per atom above the crystal.", "No moments survive from a start with parallel spins.", "The band gap is indirect, from the zone-boundary point k = (0.5, 0, 0.5) to the zone-boundary point k = (0, 0, 1.5). The least direct gap lies at the zone-boundary point k = (0, 0, 1.5). Here k is in the reciprocal axes of the conventional cell."], "on_the_method": {"known_error": "On compounds with a large volume per atom in our tests, it missed measured formation enthalpies by 0.06 eV per atom and volumes by 1.7% on average. Its competing phases and elements may have used any of our builds. Put on one zero, their energies agreed within 0.13 meV per atom in nine of ten, but about one magnetic run in fifty ended in another state."}}, "run_times": {"relaxation_and_ground_state": ["The learned potential PET-MAD, first guess at the structure, which DFT may not use (10 atoms): 14 s on 4 vCPUs (Intel Xeon).", "r²SCAN+rVV10 single point, 2 runs (10 atoms): 6 s (16 k-points) and 14 s (3×3×3 k-mesh, spin-polarised) on 4 vCPUs (Intel Xeon).", "r²SCAN+rVV10 relaxation (10 atoms, 3×3×3 k-mesh, 7 steps): 20 s on 4 vCPUs (Intel Xeon).", "r²SCAN+rVV10 relaxation (10 atoms, 5×5×5 k-mesh, 2 steps): 17 s on 16 vCPUs (Intel Xeon).", "r²SCAN+rVV10 single point with band energies (10 atoms, 3×3×3 k-mesh, bands at 48 k-points): 6 s on 16 vCPUs (AMD EPYC).", "r²SCAN+rVV10 single point with band energies (10 atoms, 3×3×3 k-mesh, bands at 25 k-points): 12 s on 4 vCPUs (Intel Xeon).", "r²SCAN+rVV10+SOC single point with band energies, 2 runs (10 atoms, 16 k-points): 7 s (bands at 8 k-points) and 8 s (with a search for the band edges over many further k-points) on 16 vCPUs (Intel Xeon).", "Together these used 15 vCPU-minutes."]}}